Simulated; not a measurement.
{"material": "amorphous SiO₂/largely crystalline HfO₂ with an oxide layer of 75% Zr and 25% Sr", "family": "dipole layers between amorphous silica and largely crystalline hafnia", "design": {"dopant": "Sr", "codopant": "Zr", "share": 75}, "added_cations_1e14_per_cm2": {"Sr": 1.81, "Zr": 5.44}, "method": "Learned potentials made this structure. NEP89 quenched the two films, and PET-MAD relaxed them, and then, with every mass set to 25 u, melted the middle of the stack at 5000 K, held it at 3200 K for 4.5 ps, cooled it to 1400 K in 9 ps and then to 100 K, and relaxed it. r²SCAN at 500 eV (PAW, Γ point, dipole correction) then relaxed it for up to 12 steps, towards 0.12 eV/Å. Atoms tagged 0 stayed where the potentials put them, and those tagged 2 moved as one body. The undoped stacks' and crystalline oxides' values were calculated beforehand in the DFT code, with the same PAW files. A threshold shift is the vacuum step of a blank, which is the same stack with a layer of HfO₂, less this stack's.", "check_against_measurements": "This method missed its check: for six elements, differences between mean shifts were 0.32 V off, where 0.25 was allowed and predicting no change gives 0.44. That supports a large change's direction, and not its size. The other quantities are unchecked. Measured with Sr alone, in other stacks: the most negative of five caps of unknown dose (Kirsch et al., Applied Physics Letters, 2008), whose shifts were 0.25 to 0.6 V in size (Sivasubramani et al., VLSI Symposium 2007). No measured shift was compared for Zr.", "limits": "There is no silicon channel, gate metal or fixed charge, and the layer was put at the interface by hand. The potentials have no explicit long-range electrostatics. PET-MAD's energies favour large dipoles more than r²SCAN's do, so it probably exaggerates differences between layers. The slab's free faces can set its gap. The melt's height is fixed by an assumed volume for each oxide, which the added thickness mostly repeats.", "note": "This is one small glass. Its step scatters from glass to glass by 0.6 to 1.2 V, depending on the layer, so only the mean of many is a prediction. A state's shares are as the DFT code divides it among the atoms, and another division would give other shares.", "zero_of_the_shifts": "The blank only adds HfO₂ to HfO₂, which should shift nothing, yet its vacuum step lies 0.26 ± 0.05 V from that of the stack with no layer, for an unknown cause. So the zero of these shifts is unsure by about that much, and those from the blank were mostly more negative than the measured ones.", "threshold_shift_of_all_cells_V": {"mean": -0.429, "standard_error": 0.064, "cells": 127, "mean_from_the_stack_with_no_layer": -0.161}, "r2SCAN": {"vacuum_step_hafnia_less_silica_eV": -1.576, "slab_gap_eV": 3.085, "highest_filled_state_shares": {"O": 0.93, "Si": 0.05, "Hf": 0.0, "Zr": 0.0, "Sr": 0.02}, "lowest_empty_state_shares": {"O": 0.47, "Si": 0.0, "Hf": 0.53, "Zr": 0.0, "Sr": 0.0}, "threshold_shift_V": -0.017, "largest_force_left_eV_per_angstrom": 0.104, "dopants": {"Sr": {"effective_coordination_number": 5.14, "oxygen_bond_angstrom": 2.552, "share_of_its_oxygens_on_Si": 0.42, "share_of_its_oxygens_on_Hf": 0.58}, "Zr": {"effective_coordination_number": 5.33, "oxygen_bond_angstrom": 2.087, "share_of_its_oxygens_on_Si": 0.17, "share_of_its_oxygens_on_Hf": 0.75}}, "Si_O_Si_bridges": 45, "oxygens_on_one_Si": 6, "O_O_bonds": 0}, "structure_from_the_learned_potentials": {"cell_angstrom": [10.5, 10.5, 29.0], "elements": "O O O Si O O Si O O Si Si Si O O Si Si O Si O Si O Si Si Si O O Si O Si O O O Si Si O O Si O O Si O O Si O O O O O O O O O O Si O Si Si O O Si O O O O O O O O Si O O O O O O O Hf Hf Hf Hf Hf Hf O Hf O Hf O O O O Hf O Hf O O O Hf O O Hf O O O O O O Hf Hf O O O O Hf Hf O O O O O O O O O O Hf O O O O O Hf Hf Hf Hf O Hf O Hf O O O O O Hf Zr O O O Zr Sr Zr O O O O O Zr O Sr O O Zr O O O Zr", "tags": "1001000010000011101111011111001000101000010000101111001100011000011101012112222121111112122211222211221111112121212121112122212122112222121212211111111111111111111111", "positions_angstrom": [[7.852, 1.617, 14.355], [1.394, 6.51, 7.325], [8.62, 4.161, 5.068], [0.634, 6.826, 10.914], [8.257, 10.079, 8.607], [5.277, 7.773, 5.539], [3.845, 8.242, 6.107], [9.301, 0.424, 6.506], [4.996, 8.443, 10.038], [4.896, 7.31, 8.818], [1.675, 0.043, 8.693], [8.517, 4.153, 8.196], [9.757, 8.275, 7.239], [2.667, 0.768, 7.656], [8.198, 10.002, 10.205], [6.051, 1.756, 10.728], [6.067, 2.456, 12.155], [6.628, 7.547, 6.393], [4.463, 5.952, 9.607], [2.479, 0.233, 11.779], [4.537, 1.647, 10.032], [7.627, 8.381, 12.479], [4.367, 3.67, 6.11], [4.771, 8.514, 11.663], [9.632, 10.412, 10.901], [10.427, 5.574, 11.609], [0.325, 4.778, 12.986], [0.382, 8.15, 11.813], [2.022, 5.938, 5.942], [6.277, 7.185, 7.96], [7.967, 8.512, 10.878], [3.202, 4.806, 5.976], [3.911, 0.792, 6.646], [8.727, 9.536, 7.157], [6.517, 2.723, 9.472], [3.847, 7.892, 7.711], [10.263, 9.589, 12.152], [3.892, 2.138, 5.688], [4.679, 3.568, 7.7], [0.535, 7.675, 8.046], [0.061, 2.708, 6.236], [6.983, 0.432, 10.734], [7.195, 4.681, 5.738], [7.486, 8.92, 6.326], [1.434, 8.998, 8.289], [0.747, 5.16, 5.226], [8.909, 9.329, 13.171], [3.81, 9.864, 5.865], [0.04, 7.11, 9.463], [3.595, 9.574, 12.087], [6.081, 8.936, 12.551], [1.619, 3.828, 12.803], [7.202, 4.192, 7.276], [10.064, 4.243, 5.887], [7.174, 8.445, 15.337], [3.692, 5.881, 11.054], [5.148, 2.332, 8.628], [7.341, 6.294, 5.677], [0.371, 0.977, 8.492], [3.108, 3.278, 12.659], [2.09, 0.114, 10.24], [2.702, 7.331, 5.353], [9.688, 4.899, 7.339], [8.979, 2.593, 8.312], [5.714, 4.137, 5.26], [2.21, 6.461, 10.834], [3.808, 4.358, 11.61], [8.328, 4.876, 9.57], [9.943, 1.676, 7.361], [7.643, 6.873, 13.034], [5.21, 1.019, 7.642], [4.428, 6.951, 12.058], [9.939, 0.887, 23.932], [5.618, 2.688, 16.211], [9.514, 3.83, 13.067], [1.19, 3.28, 21.916], [2.942, 4.697, 22.398], [1.19, 2.035, 23.504], [8.196, 7.279, 23.507], [0.15, 8.2, 17.589], [6.442, 4.698, 22.397], [8.394, 5.544, 19.258], [8.86, 2.56, 16.811], [7.106, 2.193, 17.734], [10.296, 8.444, 15.716], [4.507, 0.562, 19.555], [9.714, 6.426, 18.034], [8.201, 8.529, 21.925], [5.488, 2.322, 19.213], [1.192, 5.808, 22.117], [9.943, 9.944, 22.41], [1.193, 8.529, 21.924], [1.202, 3.586, 19.696], [1.714, 6.97, 17.145], [9.946, 8.576, 23.887], [2.941, 8.578, 23.88], [8.191, 2.033, 23.502], [2.939, 3.33, 23.873], [4.182, 4.533, 17.801], [8.162, 9.634, 19.532], [9.94, 3.328, 23.878], [4.69, 0.559, 22.114], [0.285, 1.892, 18.982], [10.022, 9.871, 20.265], [6.127, 9.628, 20.235], [4.733, 10.405, 17.777], [5.621, 7.48, 20.183], [3.787, 6.591, 16.861], [4.693, 5.812, 22.109], [10.384, 0.621, 15.703], [6.439, 3.329, 23.868], [4.449, 7.171, 18.749], [2.939, 9.946, 22.406], [7.204, 6.258, 14.995], [2.946, 6.135, 23.926], [6.24, 5.385, 20.288], [8.193, 0.556, 22.118], [9.984, 4.637, 20.219], [7.476, 7.496, 19.405], [2.925, 4.576, 20.268], [2.941, 0.889, 23.929], [2.394, 1.891, 16.388], [1.189, 0.557, 22.119], [4.688, 3.286, 21.914], [6.441, 9.947, 22.406], [2.771, 1.826, 19.615], [6.443, 6.136, 23.925], [5.55, 6.155, 15.987], [8.197, 3.28, 21.916], [8.194, 5.809, 22.114], [0.401, 2.178, 16.897], [4.771, 4.11, 19.594], [4.69, 2.035, 23.498], [4.694, 7.282, 23.504], [9.942, 6.134, 23.93], [9.943, 4.695, 22.402], [0.29, 3.54, 15.409], [1.193, 7.28, 23.508], [7.431, 4.142, 18.347], [6.444, 8.578, 23.878], [3.032, 9.868, 20.31], [4.692, 8.534, 21.922], [6.439, 0.889, 23.926], [1.307, 0.259, 19.675], [5.523, 9.638, 16.027], [8.899, 9.295, 17.714], [3.995, 3.214, 14.03], [1.064, 4.093, 17.784], [8.752, 9.935, 15.654], [2.111, 10.068, 15.391], [8.742, 3.409, 14.892], [2.74, 5.138, 15.738], [1.322, 9.825, 17.966], [4.934, 0.396, 14.638], [7.787, 0.967, 19.109], [3.916, 8.391, 15.954], [5.945, 2.108, 14.211], [6.964, 4.283, 14.248], [7.63, 4.685, 11.652], [2.972, 1.702, 12.229], [0.568, 5.855, 14.15], [3.646, 3.398, 16.137], [8.851, 5.406, 15.718], [1.102, 10.402, 12.708], [7.151, 0.347, 16.547], [0.574, 5.471, 16.137]]}, "structure_after_r2SCAN": {"cell_angstrom": [10.5, 10.5, 29.0], "elements": "O O O Si O O Si O O Si Si Si O O Si Si O Si O Si O Si Si Si O O Si O Si O O O Si Si O O Si O O Si O O Si O O O O O O O O O O Si O Si Si O O Si O O O O O O O O Si O O O O O O O Hf Hf Hf Hf Hf Hf O Hf O Hf O O O O Hf O Hf O O O Hf O O Hf O O O O O O Hf Hf O O O O Hf Hf O O O O O O O O O O Hf O O O O O Hf Hf Hf Hf O Hf O Hf O O O O O Hf Zr O O O Zr Sr Zr O O O O O Zr O Sr O O Zr O O O Zr", "tags": "1001000010000011101111011111001000101000010000101111001100011000011101012112222121111112122211222211221111112121212121112122212122112222121212211111111111111111111111", "positions_angstrom": [[7.733, 1.601, 14.316], [1.394, 6.51, 7.325], [8.62, 4.161, 5.068], [0.593, 6.795, 10.891], [8.257, 10.079, 8.607], [5.277, 7.773, 5.539], [3.845, 8.242, 6.107], [9.301, 0.424, 6.506], [4.987, 8.436, 10.039], [4.896, 7.31, 8.818], [1.675, 0.043, 8.693], [8.517, 4.153, 8.196], [9.757, 8.275, 7.239], [2.667, 0.768, 7.656], [8.16, 9.976, 10.201], [6.007, 1.719, 10.723], [5.997, 2.411, 12.148], [6.628, 7.547, 6.393], [4.45, 5.95, 9.602], [2.432, 0.212, 11.783], [4.501, 1.648, 10.01], [7.584, 8.329, 12.456], [4.367, 3.67, 6.11], [4.731, 8.497, 11.659], [9.584, 10.389, 10.912], [10.373, 5.555, 11.589], [0.235, 4.755, 12.968], [0.357, 8.123, 11.788], [2.022, 5.938, 5.942], [6.277, 7.185, 7.96], [7.923, 8.479, 10.856], [3.202, 4.806, 5.976], [3.911, 0.792, 6.646], [8.727, 9.536, 7.157], [6.513, 2.698, 9.487], [3.847, 7.892, 7.711], [10.22, 9.549, 12.146], [3.892, 2.138, 5.688], [4.679, 3.568, 7.7], [0.535, 7.675, 8.046], [0.061, 2.708, 6.236], [6.933, 0.394, 10.723], [7.195, 4.681, 5.738], [7.486, 8.92, 6.326], [1.434, 8.998, 8.289], [0.747, 5.16, 5.226], [8.867, 9.257, 13.157], [3.81, 9.864, 5.865], [0.009, 7.098, 9.443], [3.562, 9.564, 12.075], [6.046, 8.903, 12.543], [1.54, 3.816, 12.783], [7.202, 4.192, 7.276], [10.064, 4.243, 5.887], [7.048, 8.388, 15.301], [3.646, 5.865, 11.033], [5.148, 2.332, 8.628], [7.341, 6.294, 5.677], [0.371, 0.977, 8.492], [3.027, 3.269, 12.635], [2.059, 0.094, 10.243], [2.702, 7.331, 5.353], [9.688, 4.899, 7.339], [8.979, 2.593, 8.312], [5.714, 4.137, 5.26], [2.165, 6.426, 10.794], [3.748, 4.342, 11.596], [8.327, 4.89, 9.56], [9.943, 1.676, 7.361], [7.571, 6.818, 13.001], [5.21, 1.019, 7.642], [4.36, 6.94, 12.052], [9.753, 0.861, 23.916], [5.474, 2.638, 16.194], [9.419, 3.811, 13.049], [1.004, 3.254, 21.9], [2.756, 4.671, 22.381], [1.003, 2.009, 23.488], [8.009, 7.253, 23.491], [0.003, 8.139, 17.627], [6.256, 4.672, 22.38], [8.215, 5.5, 19.253], [8.699, 2.532, 16.78], [6.948, 2.144, 17.712], [10.184, 8.384, 15.751], [4.344, 0.511, 19.52], [9.546, 6.373, 18.034], [8.015, 8.503, 21.908], [5.321, 2.275, 19.196], [1.005, 5.782, 22.1], [9.756, 9.917, 22.394], [1.007, 8.503, 21.908], [1.02, 3.551, 19.679], [1.565, 6.92, 17.15], [9.759, 8.55, 23.87], [2.755, 8.552, 23.864], [8.005, 2.006, 23.486], [2.753, 3.304, 23.856], [4.021, 4.474, 17.793], [7.984, 9.57, 19.52], [9.754, 3.302, 23.861], [4.504, 0.533, 22.097], [0.12, 1.852, 18.968], [9.84, 9.834, 20.253], [5.942, 9.59, 20.216], [4.596, 10.365, 17.749], [5.435, 7.424, 20.184], [3.643, 6.537, 16.846], [4.507, 5.786, 22.093], [10.226, 0.573, 15.709], [6.252, 3.303, 23.852], [4.282, 7.119, 18.75], [2.753, 9.92, 22.39], [7.065, 6.198, 14.963], [2.76, 6.109, 23.909], [6.054, 5.321, 20.268], [8.007, 0.53, 22.102], [9.811, 4.61, 20.212], [7.286, 7.445, 19.398], [2.738, 4.537, 20.259], [2.754, 0.863, 23.912], [2.232, 1.855, 16.376], [1.002, 0.531, 22.103], [4.502, 3.259, 21.897], [6.254, 9.92, 22.389], [2.606, 1.786, 19.596], [6.256, 6.109, 23.908], [5.425, 6.118, 15.991], [8.01, 3.254, 21.9], [8.007, 5.782, 22.097], [0.234, 2.14, 16.886], [4.58, 4.049, 19.593], [4.503, 2.009, 23.482], [4.508, 7.256, 23.487], [9.755, 6.107, 23.913], [9.756, 4.669, 22.385], [0.15, 3.498, 15.396], [1.006, 7.254, 23.492], [7.292, 4.092, 18.333], [6.258, 8.551, 23.861], [2.858, 9.838, 20.303], [4.506, 8.508, 21.905], [6.252, 0.863, 23.91], [1.134, 0.224, 19.672], [5.399, 9.578, 16.0], [8.737, 9.22, 17.714], [3.89, 3.194, 14.017], [0.904, 4.06, 17.776], [8.628, 9.845, 15.657], [1.962, 9.988, 15.44], [8.617, 3.374, 14.854], [2.606, 5.097, 15.725], [1.162, 9.78, 17.978], [4.812, 0.341, 14.62], [7.61, 0.894, 19.068], [3.779, 8.337, 15.955], [5.822, 2.058, 14.198], [6.832, 4.247, 14.216], [7.546, 4.616, 11.605], [2.908, 1.692, 12.203], [0.458, 5.823, 14.145], [3.499, 3.349, 16.122], [8.714, 5.383, 15.695], [1.057, 10.364, 12.708], [7.022, 0.295, 16.501], [0.427, 5.432, 16.13]]}, "run_times": ["melt and quench of 2 cells with the learned potential PET-MAD, 64 runs (166 atoms): 2,000 to 5,212 s each on 4 vCPUs (AMD EPYC, Intel Xeon).", "r²SCAN relaxation, 128 runs (166 atoms): 101 to 847 s each on 16 vCPUs (AMD EPYC, Intel Xeon).", "HSE06 single point, 4 runs (166 atoms): 490 to 643 s each on 16 vCPUs (AMD EPYC)."]}